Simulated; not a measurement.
{"formula": "Sr2CuGaO3S", "space_group": "P4/nmm", "property": "self-trapping of a carrier as a small polaron", "of": {"carrier": "electron"}, "method": {"name": "r²SCAN supercell at one k-point, searched from several distortions in PBEsol, with the carrier's self-interaction avoided by taking its energy from an orbital of the distorted, neutral cell and its forces from a run with a twentieth of it", "program": "VASP 6.6.1, with our DFT code for the permittivities", "known_error": "In 34 cases in oxides and halides, of which only three were free holes, it agreed with measurement on whether a carrier traps itself."}, "notes": ["A starting distortion around a single atom was calculated for Ga, and for no other element.", "Only a few of the crystal's bonds and sites were distorted, so a trap elsewhere isn't ruled out.", "The remaining notes are on the crystal's structure and ground state.", "r²SCAN puts Cu's and Ag's filled d levels too high, so such a compound's gap is typically 0.8 to 1.5 eV too narrow, and can close."], "values": {"trapping_energy_eV": 0.0}, "structure": {"origin_choice": 2, "cell": {"a": 3.858, "c": 15.749}, "sites": [["Sr", "2c", 0.25, 0.25, 0.1843], ["Sr", "2c", 0.25, 0.25, 0.4133], ["Cu", "2a", 0.75, 0.25, 0], ["Ga", "2c", 0.25, 0.25, 0.6884], ["O", "2c", 0.25, 0.25, 0.5693], ["O", "4f", 0.75, 0.25, 0.2884], ["S", "2c", 0.25, 0.25, 0.9099]], "relaxed_in": "r²SCAN", "starting_structure": "a calculated one from the Materials Project"}, "ground_state": {"method": "r²SCAN", "program": "our DFT code", "energy_above_hull_meV_per_atom": 15, "magnetic_order": "none"}, "notes_on_the_results": {"notes": ["The supercell has 128 atoms, and its images lie 10.9 Å apart. In that cell, at one mean-value k-point, away from Γ, VASP relaxed two starting distortions with PBEsol, in which none bound the electron, and then the likeliest of them with r²SCAN. In r²SCAN, at that k-point, the undistorted cell's lowest empty orbital is 51% on Ga, 30% on O, 10% on S and 6% on Cu, counting only what lies within spheres about the atoms, which would miss much of it if it is s-like.", "No self-trapped electron was found. From the likeliest starting structure it spread too far to count as localised in both functionals, even when the forces that it exerts on the atoms were artificially increased. So the trapping energy is given as 0. A large polaron, wider than the cell, isn't ruled out."]}, "run_times": {"this_property": ["Our DFT code, r²SCAN single point (16 atoms, 36 k-points): 10 s on 4 vCPUs (AMD EPYC).", "Our DFT code, r²SCAN DFPT Γ-point phonons, permittivity and Born charges with their ground state (16 atoms, 98 k-points, further k-points of its own for the field's response): 64 s on 16 vCPUs (AMD EPYC).", "pydefect, finite-size charge corrections, 2 runs: 3 to 6 s each on 4 vCPUs (AMD EPYC)."]}}